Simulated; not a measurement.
{"formula": "TlVCl6", "space_group": "R-3", "property": "spin–orbit splittings at the band edges", "method": {"name": "r²SCAN with spin–orbit coupling", "program": "dft", "known_error": "In our tests on 11 semiconductors with no atom heavier than tellurium, r²SCAN's split-off energies were typically 5% under the measured ones (in Carrier and Wei, arXiv:cond-mat/0403409), while its gaps are usually too narrow, and its spin splittings have had only one test against measurement (Sakano et al., arXiv:1205.3005)."}, "notes": ["The bands, and so the gap, were made self-consistent with spin–orbit coupling, with no atom moved.", "The crystal has an inversion, which with time reversal keeps every level twofold, so no band's spins are split.", "Coordinates of k are in the reciprocal axes of the conventional cell."], "caution": "The crystal's structure or ground state is in some doubt; see the notes after the results.", "values": {"r²SCAN_gap_without_the_coupling_eV": 0.94, "r²SCAN_gap_with_the_coupling_eV": 0.93, "valence_top_at": "near k = (0.02, 0, 0.46)", "conduction_bottom_at": "zone-boundary point k = (0, 1, 0.5)", "valence_spin_splitting_meV": 0, "valence_spin_splitting_coefficient_α_eV_Å": 0, "conduction_spin_splitting_meV": 0, "conduction_spin_splitting_coefficient_α_eV_Å": 0}, "structure": {"cell": {"a": 9.052, "c": 8.116}, "sites": [["Tl", "3a", 0, 0, 0], ["V", "3b", 0, 0, 0.5], ["Cl", "18f", 0.0529, 0.2242, 0.6623]], "relaxed_in": "r²SCAN+rVV10", "starting_structure": "a calculated one from the Alexandria database"}, "ground_state": {"method": "r²SCAN+rVV10", "program": "dft", "energy_above_hull_meV_per_atom": 45, "magnetic_order": "none"}, "notes_on_the_results": {"notes": ["Without the coupling, neither edge is a threefold level that lies clear of the other bands, so no split-off energy is given.", "The remaining notes are on the crystal's structure and ground state.", "The crystal's relaxation moved far from the starting structure.", "The crystal's relaxation began in space group P-1 with 8 atoms in the primitive cell, and ended within 0.03 Å of the higher symmetry of space group R-3.", "The crystal's strongest bonds, judged by their lengths, formed chains before its relaxation, and now form a three-dimensional network.", "At its size, the gap in r²SCAN+rVV10 is typically 20 to 40% too narrow, by our tests, and can be under half the real one."]}, "run_times": {"this_property": ["r²SCAN single point (8 atoms, 54 k-points): 10 s on 4 vCPUs (Intel Xeon).", "r²SCAN single point (8 atoms, 240 k-points): 7 s on 16 vCPUs (Intel Xeon).", "r²SCAN single point with band energies, 2 runs (8 atoms, 128 k-points): 8 s (bands at 68 k-points) and 19 s (bands at 371 k-points) on 16 vCPUs (Intel Xeon).", "r²SCAN single point with band energies, 2 runs (8 atoms, 128 k-points): 23 s (bands at 15 k-points) and 28 s (bands at 60 k-points) on 4 vCPUs (Intel Xeon).", "r²SCAN+SOC single point with band energies (8 atoms, 96 k-points, with a search for the band edges over many further k-points): 10 s on 16 vCPUs (Intel Xeon).", "Together these used 16 vCPU-minutes."]}}